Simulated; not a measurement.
{"formula": "La8RhGa2", "space_group": "C2/m", "property": "orbital make-up of the electronic states", "method": {"name": "r²SCAN, with Löwdin's projections of the states", "program": "our DFT code", "known_error": "In our tests on 61 crystals, our DFT code and VASP agreed within 0.05 eV on a centre and 1 point on a share nine times in ten, but another choice of orbitals often changes a share by 10 to 60% of itself, and typically moves a centre by 0.1 eV, or by 0.3 for an early metal's d and 0.7 for a metal's p."}, "notes": ["Our DFT code projects the states on free atoms' orbitals, made orthogonal by Löwdin's method, and our own script averages over energy, so counts and shares are approximate.", "A shell's centre is the mean energy of the middle 80% of its filled states, over all its element's atoms, and its marks are the means around their 10% and 90% points. Its count includes its share of the bonds, so a formally empty shell has one too.", "Energies are from the Fermi level, and states are counted down to −12 eV, or −17 for La 5d, Ga 4s and Ga 4p. A shell may have gaps between its marks, so its centre is a mean and needn't be a level. Weight in a distant band can pull a mark far out, and the centre too.", "Densities of states are of both spins, and are converged to about 5%, except beside narrow peaks and in dips. Those at the Fermi level are averaged over about 0.1 eV, so beside a steep edge they take in its tail.", "The rest of the states lies in shells that aren't named, such as most elements' outer s, or in no orbital, as between the atoms. Most metals' empty p shells aren't projected on, so their neighbours' counts and shares take in part of that weight.", "The d shell of La is wide enough to take in part of the neighbours' states, so its weight in the filled states and at the Fermi level can be too high.", "The f shell of La is empty in the free atom, so its count is mixed in from other states, and its weight in the filled states and at the Fermi level depends much on the projection."], "structure": {"cell": {"a": 19.347, "b": 5.17, "c": 6.885, "beta": 105.45}, "sites": [["La", "4i", 0.0897, 0, 0.4353], ["La", "4i", 0.1562, 0, 0.9586], ["La", "4i", 0.2866, 0, 0.714], ["La", "4i", 0.4804, 0, 0.2034], ["Rh", "2a", 0, 0, 0], ["Ga", "4i", 0.3193, 0, 0.2822]], "relaxed_in": "r²SCAN", "starting_structure": "a calculated one from the Alexandria database"}, "values": {"filled_shells": {"La 5d": {"electrons_per_atom": 2.2, "centre_eV": -1.34, "lower_mark_eV": -3.7, "upper_mark_eV": -0.2}, "La 4f": {"electrons_per_atom": 0.1, "centre_eV": -1.07, "lower_mark_eV": -2.9, "upper_mark_eV": -0.1}, "Rh 4d": {"electrons_per_atom": 8.3, "centre_eV": -2.59, "lower_mark_eV": -3.0, "upper_mark_eV": -1.6}, "Ga 4s": {"electrons_per_atom": 1.2, "centre_eV": -5.87, "lower_mark_eV": -6.1, "upper_mark_eV": -5.4}, "Ga 4p": {"electrons_per_atom": 2.1, "centre_eV": -1.37, "lower_mark_eV": -2.2, "upper_mark_eV": -0.5}}, "states_at_the_fermi_level_per_eV_per_atom": 0.85, "mean_states_per_eV_per_atom_in_ranges_from_the_fermi_level": {"−1.5 to 0 eV": 0.99, "−0.3 to 0 eV": 0.94, "0 to 0.3 eV": 0.86, "0 to 1.5 eV": 1.4}, "shares_at_the_fermi_level_percent": {"La 5d": 72, "La 4f": 9, "Ga 4p": 5, "Rh 4d": 4, "the rest": 10}, "states_at_the_fermi_level_per_eV_per_atom_of_its_element": {"La 5d": 0.84, "La 4f": 0.1, "Rh 4d": 0.4, "Ga 4s": 0.02, "Ga 4p": 0.21}}, "ground_state": {"method": "r²SCAN", "program": "our DFT code", "energy_above_hull_meV_per_atom": 39, "magnetic_order": "none"}, "notes_on_the_results": {"notes": ["Within 1.5 eV of the Fermi level the density of states, per eV and atom and averaged over about 0.1 eV, is highest (2.21) at the upper end of that range. Within 1.5 eV of the Fermi level it is lowest (0.77) at −1.45 eV."]}, "run_times": {"this_property": ["Our DFT code, r²SCAN single point with density of states (11 atoms, 294 k-points, 1,690-point k-mesh for the density of states): 1.7 min on 16 vCPUs (AMD EPYC)."]}}